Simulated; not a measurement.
{"formula": "Sc3Zr3PdTe2", "space_group": "P-62m", "property": "Bader charges", "method": {"name": "r²SCAN, with Bader's analysis of the density", "program": "our DFT code", "known_error": "In our tests on over 100 crystals, our DFT code's and VASP's mean charges of an element differed by 0.01 e in the median, and by about 0.3 e at most, in perchlorates, where our DFT code's match a calculation with all the electrons."}, "notes": ["A Bader charge is not an oxidation state: in a salt it's usually smaller, and in an alloy it also counts how the atoms share the space.", "Our own script averages the atoms' charges, and gives any maximum of the density on a bond between two like atoms of a non-metal or metalloid to those atoms.", "Electrons between the atoms, as in an electride, count as an atom's unless the density has a maximum there.", "The values leave out spin–orbit coupling."], "structure": {"cell": {"a": 7.858, "c": 3.738}, "sites": [["Sc", "3f", 0.4008, 0, 0], ["Zr", "3g", 0.7519, 0, 0.5], ["Pd", "1a", 0, 0, 0], ["Te", "2d", "1/3", "2/3", 0.5]], "relaxed_in": "r²SCAN", "starting_structure": "a calculated one from the Open Quantum Materials Database"}, "values": {"mean_charges_e": {"Sc": 1.29, "Zr": 0.76, "Pd": -2.59, "Te": -1.78}, "mean_basin_volumes_Å3": {"Sc": 13.6, "Zr": 20.7, "Pd": 28.8, "Te": 34.2}}, "ground_state": {"method": "r²SCAN", "program": "our DFT code", "energy_above_hull_meV_per_atom": 61, "magnetic_order": "none"}, "run_times": {"this_property": ["Our DFT code, r²SCAN single point with Bader charges (9 atoms, 637 k-points): 51 s on 4 vCPUs (Intel Xeon)."]}}